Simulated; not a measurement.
{"formula": "LaRhO3", "space_group": "Pnma", "property": "the gap in a hybrid made for molecules, with unscreened exchange at long range", "method": {"name": "a long-range corrected hybrid, starting from the crystal as relaxed in r²SCAN", "program": "dft", "settings": {"hybrid": "LC-wPBE"}, "run_in": "LC-ωPBE", "as_run": ["The DFT code calculated the crystal as relaxed in r²SCAN, with no atom moved, in LC-ωPBE, which has no exact exchange at short range and 100% at long range, on PBE."], "in_general": "CAM-B3LYP (Yanai et al., 2004) and LC-ωPBE (Vydrov and Scuseria, 2006) lack a crystal's screening. Spin–orbit coupling and zero-point motion are left out. Allowing for those, in our tests CAM-B3LYP's gaps were 1 to 3 eV too wide in semiconductors and main-group oxides, and LC-ωPBE's 4 to 5, reaching 5 and 7 with partly filled d shells. CAM-B3LYP was within about 1 eV in alkali halides and alkaline-earth fluorides. The DFT code gives the levels and the moments. Our own scripts find the band edges, taking levels between the k-mesh's points from a like hybrid of shorter range."}, "notes": ["The DFT code calculated the crystal as relaxed in r²SCAN, with no atom moved, in LC-ωPBE, which has no exact exchange at short range and 100% at long range, on PBE."], "structure": {"cell": {"a": 5.751, "b": 7.904, "c": 5.516}, "sites": [["La", "4c", 0.0616, 0.25, 0.4843], ["Rh", "4a", 0, 0, 0], ["O", "4c", 0.4759, 0.25, 0.5966], ["O", "8d", 0.2004, 0.5493, 0.6951]], "relaxed_in": "r²SCAN", "starting_structure": "a measured one from the Crystallography Open Database"}, "values": {"band_gap_by_LC-ωPBE_in_eV": 7.71}, "notes_on_the_results": {"notes": ["Band gap (LC-ωPBE): 7.71 eV, direct, at Γ. r²SCAN's own gap is 0.84 eV, and direct."]}, "run_times": {"this_calculation": ["LC-ωPBE single point (20 atoms, 64 k-points): 2.9 min on 16 vCPUs (AMD EPYC).", "The DFT code, double-range-separated hybrid single point with band energies (20 atoms, 64 k-points, bands at 1 k-point): 2.9 min on 16 vCPUs (AMD EPYC).", "Together these used 94 vCPU-minutes."]}}